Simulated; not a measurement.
{"material": "amorphous SiO₂/largely crystalline HfO₂ with an oxide layer of 75% Mo and 25% Gd", "family": "dipole layers between amorphous silica and largely crystalline hafnia", "design": {"dopant": "Mo", "codopant": "Gd", "share": 25}, "added_cations_1e14_per_cm2": {"Gd": 1.81, "Mo": 5.44}, "method": "Learned potentials made this structure. NEP89 quenched the two films, and PET-MAD relaxed them, and then, with every mass set to 25 u, melted the middle of the stack at 5000 K, held it at 3200 K for 4.5 ps, cooled it to 1400 K in 9 ps and then to 100 K, and relaxed it. r²SCAN in VASP at 420 eV (PAW, Γ point, dipole correction) then relaxed it for up to 12 steps, towards 0.12 eV/Å. Atoms tagged 0 stayed where the potentials put them, and those tagged 2 moved as one body. A threshold shift is the vacuum step of a blank, which is the same stack with a layer of HfO₂, less this stack's. The learned potential is poor for open 4f shells, so it melted Y in place of Gd, and only the DFT relaxation tells the two apart. There Gd is trivalent, with its 4f electrons held in the core, so their levels are left out of the gap. Our DFT code has no PAW file of Eu, Gd or Yb with 4f in the core, so VASP calculated these cells. The undoped ones are our DFT code's.", "check_against_measurements": "This method missed its check: for six elements, differences between mean shifts were 0.32 V off, where 0.25 was allowed and predicting no change gives 0.44. That supports a large change's direction, and not its size. The other quantities are unchecked. Measured with Gd alone, in other stacks: about −0.35 V from a cap of unknown dose, though +0.11 V without the gate's silicon overlayer (Caraveo-Frescas et al., Applied Physics Letters, 2012). No measured shift was compared for Mo.", "limits": "There is no silicon channel, gate metal or fixed charge, and the layer was put at the interface by hand. The potentials have no explicit long-range electrostatics. PET-MAD's energies favour large dipoles more than r²SCAN's do, so it probably exaggerates differences between layers. The slab's free faces can set its gap. The melt's height is fixed by an assumed volume for each oxide, which the added thickness mostly repeats.", "note": "This is one small glass. Its step scatters from glass to glass by 0.6 to 1.2 V, depending on the layer, so only the mean of many is a prediction. A state's shares are of its weight inside VASP's PAW spheres, and another division would give other shares.", "zero_of_the_shifts": "The blank only adds HfO₂ to HfO₂, which should shift nothing, yet its vacuum step lies 0.26 ± 0.05 V from that of the stack with no layer, for an unknown cause. So the zero of these shifts is unsure by about that much, and those from the blank were mostly more negative than the measured ones.", "threshold_shift_of_all_cells_V": {"mean": -0.372, "standard_error": 0.076, "cells": 127, "mean_from_the_stack_with_no_layer": -0.111}, "r2SCAN": {"vacuum_step_hafnia_less_silica_eV": -1.643, "slab_gap_eV": 2.487, "highest_filled_state_shares": {"O": 0.92, "Si": 0.0, "Hf": 0.07, "Gd": 0.0, "Mo": 0.01}, "lowest_empty_state_shares": {"O": 0.23, "Si": 0.0, "Hf": 0.07, "Gd": 0.0, "Mo": 0.7}, "threshold_shift_V": 0.017, "largest_force_left_eV_per_angstrom": 0.165, "dopants": {"Gd": {"effective_coordination_number": 5.11, "oxygen_bond_angstrom": 2.3, "share_of_its_oxygens_on_Si": 0.42, "share_of_its_oxygens_on_Hf": 0.5}, "Mo": {"effective_coordination_number": 4.05, "oxygen_bond_angstrom": 1.806, "share_of_its_oxygens_on_Si": 0.18, "share_of_its_oxygens_on_Hf": 0.57}}, "Si_O_Si_bridges": 44, "oxygens_on_one_Si": 9, "O_O_bonds": 0}, "structure_from_the_learned_potentials": {"cell_angstrom": [10.5, 10.5, 31.0], "elements": "O Si O O O O O O O O O O O Si Si Si O O Si Si O O O O Si Si O Si Si O Si O Si O O O O Si O Si Si O O O Si O O O O O Si O O O O O O O Si O Si O Si O O Si Si Si Si O O O O Hf O O O Hf O O O Hf O O Hf O O Hf Hf O O Hf O O O O Hf O O O O Hf Hf O Hf O Hf Hf O Hf O O O Hf O O Hf O O Hf O O O Hf Hf O Hf O O O O Hf Hf O O Hf O O O O O Hf O O Gd O O O O O O O O Gd Mo O O O O O O O O Mo Mo O Mo O Mo O Mo O O", "tags": "10011000111011110011001000001110011011000111110101101001111000011100110012112122211122112221111112212122222121121222112122112111221221122111222111111111111111111111111111111", "positions_angstrom": [[7.846, 10.07, 14.518], [8.002, 7.991, 6.35], [7.133, 3.147, 7.721], [7.881, 6.522, 9.775], [2.382, 5.422, 11.217], [8.863, 3.274, 5.813], [6.727, 7.056, 5.963], [1.797, 2.548, 8.8], [9.753, 8.572, 12.98], [4.476, 5.769, 13.284], [1.88, 6.036, 13.625], [3.029, 1.208, 6.886], [1.86, 3.506, 13.028], [6.76, 10.109, 13.269], [7.648, 3.309, 14.155], [3.32, 6.768, 13.792], [7.755, 9.486, 5.688], [6.931, 1.698, 5.464], [5.739, 4.934, 12.722], [4.024, 9.596, 12.737], [6.109, 5.636, 8.096], [7.339, 0.576, 7.824], [0.664, 0.616, 10.191], [2.779, 5.827, 8.701], [5.842, 5.8, 6.509], [6.678, 1.872, 8.591], [9.803, 2.257, 8.268], [6.895, 0.259, 6.265], [4.401, 8.864, 9.806], [0.021, 6.866, 15.254], [1.424, 4.939, 12.464], [10.271, 7.116, 8.481], [10.006, 3.238, 6.95], [10.372, 2.747, 10.832], [5.523, 3.474, 11.983], [5.298, 10.439, 6.268], [6.764, 5.804, 11.873], [6.701, 2.364, 11.734], [10.113, 4.796, 7.396], [2.876, 5.554, 7.102], [8.895, 7.682, 9.139], [7.004, 2.114, 10.157], [7.982, 2.974, 12.606], [4.485, 9.754, 11.163], [8.97, 9.381, 11.81], [3.943, 2.522, 14.35], [8.03, 8.326, 7.934], [4.863, 5.721, 10.287], [1.516, 6.285, 6.517], [5.337, 9.52, 13.713], [0.03, 1.284, 11.613], [4.183, 9.732, 8.433], [6.395, 0.976, 12.478], [0.881, 2.665, 6.301], [4.234, 6.1, 6.378], [9.306, 8.522, 10.454], [3.329, 8.147, 12.986], [3.219, 7.806, 10.148], [3.297, 6.181, 10.156], [3.01, 3.944, 6.908], [10.464, 6.344, 7.057], [6.355, 4.455, 5.693], [4.367, 0.51, 7.471], [8.717, 3.952, 15.161], [9.116, 0.457, 11.694], [6.183, 6.409, 9.559], [2.219, 2.569, 7.22], [7.271, 3.165, 6.108], [0.41, 2.058, 9.447], [5.763, 7.99, 9.541], [9.401, 7.14, 6.051], [5.075, 1.674, 8.374], [8.065, 6.864, 14.247], [9.172, 10.166, 25.108], [3.855, 7.382, 21.934], [7.878, 10.101, 21.371], [5.672, 8.703, 23.715], [5.52, 3.166, 21.11], [2.172, 0.926, 23.528], [2.173, 3.451, 23.717], [7.423, 0.96, 25.484], [9.109, 8.492, 15.018], [0.43, 2.248, 21.812], [3.296, 5.331, 17.595], [7.422, 7.584, 24.005], [3.921, 6.211, 25.476], [6.536, 4.531, 14.15], [5.8, 10.456, 21.49], [2.173, 10.168, 25.11], [3.924, 9.019, 25.536], [9.17, 0.92, 23.525], [5.744, 6.576, 21.346], [5.73, 1.334, 20.209], [8.824, 5.217, 17.573], [3.932, 2.261, 21.945], [7.009, 4.896, 21.244], [7.744, 5.653, 15.821], [3.923, 0.96, 25.48], [2.173, 8.701, 23.717], [5.354, 6.446, 19.295], [5.673, 6.177, 23.523], [9.047, 1.287, 21.306], [3.922, 2.336, 24.009], [9.172, 3.446, 23.72], [5.673, 4.92, 25.105], [7.419, 3.77, 25.535], [3.921, 7.587, 24.006], [8.982, 5.494, 21.44], [7.421, 9.018, 25.532], [2.49, 5.822, 21.458], [5.53, 8.635, 20.603], [0.424, 3.767, 25.535], [1.725, 1.736, 19.772], [5.673, 10.169, 25.108], [9.174, 8.698, 23.717], [0.42, 6.208, 25.485], [9.344, 8.583, 21.125], [0.561, 4.861, 21.44], [9.176, 6.17, 23.524], [1.95, 0.572, 21.403], [2.167, 6.175, 23.526], [3.923, 3.77, 25.534], [0.255, 7.432, 21.935], [9.604, 7.361, 17.999], [0.422, 7.581, 24.01], [5.14, 3.693, 19.101], [9.031, 3.313, 18.217], [9.726, 9.017, 19.19], [0.423, 9.017, 25.536], [7.422, 6.211, 25.476], [10.161, 9.102, 16.653], [2.172, 4.919, 25.108], [7.421, 2.333, 24.01], [5.976, 5.288, 16.704], [7.365, 2.285, 21.93], [0.423, 2.332, 24.009], [5.672, 3.453, 23.714], [9.443, 1.437, 19.348], [4.087, 8.827, 18.413], [0.063, 10.247, 21.492], [5.675, 0.927, 23.528], [9.173, 4.918, 25.108], [0.42, 0.958, 25.48], [7.187, 2.585, 17.595], [8.758, 6.492, 12.176], [8.119, 7.525, 16.649], [7.397, 9.097, 12.127], [0.698, 1.215, 13.013], [1.746, 1.529, 15.528], [2.415, 4.251, 20.036], [0.534, 3.543, 18.343], [6.92, 10.374, 17.101], [9.375, 1.464, 16.787], [0.311, 0.098, 18.161], [7.605, 1.261, 16.456], [9.119, 6.726, 19.91], [2.002, 9.726, 19.738], [2.544, 7.084, 19.884], [0.972, 6.679, 17.668], [3.074, 0.291, 13.162], [1.355, 4.518, 15.868], [3.722, 10.062, 21.456], [6.956, 2.004, 14.882], [4.901, 5.168, 18.14], [2.402, 1.893, 13.983], [7.646, 7.365, 21.904], [3.524, 8.633, 19.978], [4.354, 4.967, 21.457], [1.503, 6.18, 15.991], [3.168, 6.962, 15.423], [0.898, 3.392, 20.107], [10.387, 5.227, 12.183], [9.267, 3.782, 20.195]]}, "structure_after_r2SCAN": {"cell_angstrom": [10.5, 10.5, 31.0], "elements": "O Si O O O O O O O O O O O Si Si Si O O Si Si O O O O Si Si O Si Si O Si O Si O O O O Si O Si Si O O O Si O O O O O Si O O O O O O O Si O Si O Si O O Si Si Si Si O O O O Hf O O O Hf O O O Hf O O Hf O O Hf Hf O O Hf O O O O Hf O O O O Hf Hf O Hf O Hf Hf O Hf O O O Hf O O Hf O O Hf O O O Hf Hf O Hf O O O O Hf Hf O O Hf O O O O O Hf O O Gd O O O O O O O O Gd Mo O O O O O O O O Mo Mo O Mo O Mo O Mo O O", "tags": "10011000111011110011001000001110011011000111110101101001111000011100110012112122211122112221111112212122222121121222112122112111221221122111222111111111111111111111111111111", "positions_angstrom": [[7.826, 10.2, 14.427], [8.002, 7.991, 6.35], [7.133, 3.147, 7.721], [7.955, 6.493, 9.722], [2.294, 5.394, 11.204], [8.863, 3.274, 5.813], [6.727, 7.056, 5.963], [1.797, 2.548, 8.8], [9.834, 8.724, 12.881], [4.468, 5.935, 13.1], [1.893, 6.08, 13.593], [3.029, 1.208, 6.886], [1.8, 3.5, 13.081], [6.733, 10.146, 13.207], [7.619, 3.519, 14.07], [3.298, 6.893, 13.67], [7.755, 9.486, 5.688], [6.931, 1.698, 5.464], [5.68, 5.054, 12.493], [4.003, 9.678, 12.674], [6.109, 5.636, 8.096], [7.339, 0.576, 7.824], [0.669, 0.632, 10.212], [2.779, 5.827, 8.701], [5.842, 5.8, 6.509], [6.678, 1.872, 8.591], [9.803, 2.257, 8.268], [6.895, 0.259, 6.265], [4.399, 8.835, 9.793], [0.008, 6.972, 15.271], [1.388, 4.939, 12.488], [10.271, 7.116, 8.481], [10.006, 3.238, 6.95], [10.426, 2.789, 10.836], [5.505, 3.519, 11.933], [5.298, 10.439, 6.268], [6.676, 5.893, 11.513], [6.684, 2.394, 11.713], [10.113, 4.796, 7.396], [2.876, 5.554, 7.102], [8.895, 7.682, 9.139], [7.004, 2.12, 10.153], [7.966, 3.02, 12.562], [4.442, 9.809, 11.107], [8.972, 9.476, 11.733], [3.785, 2.661, 14.557], [8.03, 8.326, 7.934], [4.764, 5.612, 10.283], [1.516, 6.285, 6.517], [5.324, 9.494, 13.626], [0.032, 1.326, 11.616], [4.183, 9.732, 8.433], [6.325, 1.026, 12.466], [0.881, 2.665, 6.301], [4.234, 6.1, 6.378], [9.3, 8.57, 10.417], [3.196, 8.289, 12.899], [3.207, 7.786, 10.163], [3.243, 6.156, 10.16], [3.01, 3.944, 6.908], [10.464, 6.344, 7.057], [6.355, 4.455, 5.693], [4.367, 0.51, 7.471], [8.697, 4.144, 15.087], [9.079, 0.559, 11.64], [6.198, 6.311, 9.684], [2.219, 2.569, 7.22], [7.271, 3.165, 6.108], [0.415, 2.066, 9.44], [5.748, 7.916, 9.641], [9.401, 7.14, 6.051], [5.075, 1.674, 8.374], [8.136, 7.092, 14.093], [9.381, 10.657, 24.802], [4.062, 7.87, 21.642], [8.101, 10.564, 21.067], [5.88, 9.194, 23.409], [5.723, 3.638, 20.871], [2.38, 1.416, 23.222], [2.381, 3.942, 23.41], [7.631, 1.45, 25.178], [9.191, 8.733, 14.866], [0.642, 2.713, 21.543], [3.407, 5.635, 17.329], [7.63, 8.075, 23.698], [4.129, 6.701, 25.17], [6.621, 4.81, 13.873], [6.028, 10.897, 21.221], [2.381, 10.659, 24.803], [4.132, 9.509, 25.23], [9.379, 1.411, 23.219], [5.941, 7.039, 21.047], [5.938, 1.801, 19.985], [8.977, 5.548, 17.406], [4.13, 2.773, 21.671], [7.194, 5.365, 20.952], [7.9, 5.951, 15.703], [4.131, 1.451, 25.173], [2.381, 9.192, 23.411], [5.479, 6.874, 19.002], [5.881, 6.668, 23.217], [9.271, 1.744, 21.019], [4.13, 2.826, 23.703], [9.38, 3.937, 23.414], [5.881, 5.41, 24.799], [7.628, 4.261, 25.228], [4.129, 8.077, 23.7], [9.174, 5.928, 21.17], [7.63, 9.509, 25.225], [2.667, 6.329, 21.154], [5.733, 9.095, 20.302], [0.632, 4.258, 25.228], [2.032, 2.263, 19.566], [5.882, 10.66, 24.802], [9.382, 9.188, 23.41], [0.628, 6.699, 25.178], [9.565, 9.046, 20.809], [0.745, 5.333, 21.177], [9.384, 6.66, 23.218], [2.162, 1.032, 21.118], [2.375, 6.665, 23.22], [4.131, 4.26, 25.228], [0.481, 7.921, 21.641], [9.796, 7.714, 17.758], [0.63, 8.072, 23.704], [5.282, 4.109, 18.881], [9.199, 3.657, 18.021], [9.983, 9.398, 18.889], [0.631, 9.508, 25.23], [7.63, 6.702, 25.17], [10.355, 9.351, 16.367], [2.38, 5.409, 24.802], [7.629, 2.824, 23.704], [6.097, 5.596, 16.455], [7.597, 2.761, 21.648], [0.631, 2.823, 23.702], [5.88, 3.943, 23.408], [9.709, 1.826, 19.078], [4.276, 9.324, 18.112], [0.271, 10.71, 21.202], [5.883, 1.417, 23.221], [9.381, 5.408, 24.802], [0.628, 1.448, 25.174], [7.321, 2.932, 17.582], [8.772, 6.569, 12.065], [8.222, 7.838, 16.493], [7.407, 9.16, 12.063], [0.683, 1.195, 13.03], [1.656, 1.409, 15.617], [2.593, 4.803, 19.726], [0.693, 3.895, 18.093], [6.899, 10.693, 17.08], [9.374, 1.681, 16.538], [0.575, 0.498, 17.718], [7.583, 1.582, 16.424], [9.309, 7.143, 19.658], [2.23, 10.222, 19.47], [2.741, 7.582, 19.598], [1.124, 6.87, 17.585], [3.162, 0.451, 13.173], [1.428, 4.645, 15.796], [3.949, 10.554, 21.179], [6.859, 2.28, 14.85], [5.018, 5.551, 17.898], [2.337, 1.91, 14.074], [7.838, 7.836, 21.612], [3.75, 9.117, 19.694], [4.54, 5.461, 21.179], [1.581, 6.314, 15.91], [3.206, 7.155, 15.284], [1.124, 3.854, 19.85], [10.342, 5.229, 12.261], [9.456, 4.171, 19.968]]}, "run_times": ["melt and quench of 2 cells with the learned potential PET-MAD, 64 runs (173 atoms): 2,677 to 6,083 s each on 4 vCPUs (AMD EPYC, Intel Xeon).", "r²SCAN relaxation in VASP, 128 runs (173 atoms): 1,698 to 10,120 s each on 16 vCPUs (AMD EPYC, Intel Xeon).", "HSE06 single point in VASP, 4 runs (173 atoms): 1,449 to 2,208 s each on 16 vCPUs (AMD EPYC, Intel Xeon)."]}